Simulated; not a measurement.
{"formula": "TiPd2", "space_group": "Immm", "property": "Bader charges", "method": {"name": "r²SCAN, with Bader's analysis of the density", "program": "our DFT code", "known_error": "In our tests on over 100 crystals, our DFT code's and VASP's mean charges of an element differed by 0.01 e in the median, and by about 0.3 e at most, in perchlorates, where our DFT code's match a calculation with all the electrons."}, "notes": ["A Bader charge is not an oxidation state: in a salt it's usually smaller, and in an alloy it also counts how the atoms share the space.", "Our own script averages the atoms' charges, and gives any maximum of the density on a bond between two like atoms of a non-metal or metalloid to those atoms.", "Electrons between the atoms, as in an electride, count as an atom's unless the density has a maximum there."], "values": {"mean_charges_e": {"Ti": 1.54, "Pd": -0.77}, "mean_basin_volumes_Å3": {"Ti": 9.6, "Pd": 18.0}}, "structure": {"cell": {"a": 3.076, "b": 3.424, "c": 8.645}, "sites": [["Ti", "2a", 0, 0, 0], ["Pd", "4i", 0, 0, 0.3422]], "relaxed_in": "r²SCAN", "starting_structure": "a calculated one from the Alexandria database"}, "ground_state": {"method": "r²SCAN", "program": "our DFT code", "energy_above_hull_meV_per_atom": 0, "magnetic_order": "none"}, "run_times": {"this_property": ["Our DFT code, r²SCAN single point with Bader charges (3 atoms, 4,608 k-points): 19 s on 4 vCPUs (AMD EPYC)."]}}